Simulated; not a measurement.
{"formula": "La3O3(PO4)", "space_group": "C2/m", "property": "orbital make-up of the electronic states", "method": {"name": "r²SCAN, with Löwdin's projections of the states", "program": "our DFT code", "known_error": "In our tests on 61 crystals, our DFT code and VASP agreed within 0.05 eV on a centre and 1 point on a share nine times in ten, but another choice of orbitals often changes a share by 10 to 60% of itself, and typically moves a centre by 0.1 eV, or by 0.3 for an early metal's d and 0.7 for a metal's p."}, "notes": ["Our DFT code projects the states on free atoms' orbitals, made orthogonal by Löwdin's method, and our own script averages over energy, so counts and shares are approximate.", "A shell's centre is the mean energy of the middle 80% of its filled states, over all its element's atoms, and its marks are the means around their 10% and 90% points. Its count includes its share of the bonds, so a formally empty shell has one too.", "What a shell has below the lowest energy that is counted, as in the 2s bands of N, O and F, is left out, so its count can be short.", "Energies are from the valence-band top, and states are counted down to −12 eV. A shell may have gaps between its marks, so its centre is a mean and needn't be a level. Weight in a distant band can pull a mark far out, and the centre too.", "The shares of the highest filled and the lowest empty state are means over any states that are degenerate with them. Those within 0.3 eV can differ, since a flatter band nearby can outweigh that state.", "The d shell of La is wide enough to take in part of the neighbours' states, so its weight in the filled states can be too high.", "The f shell of La is empty in the free atom, so its count is mixed in from other states, and its weight in the filled states depends much on the projection.", "r²SCAN puts the empty f levels of La too low, so their share of the lowest empty states can be too high.", "The remaining notes are on the crystal's structure and ground state.", "The gap in r²SCAN is typically 20 to 30% too narrow, by our tests."], "caution": "Some of these results are doubtful; see the notes after them.", "values": {"filled_shells": {"La 5d": {"electrons_per_atom": 1.1, "centre_eV": -1.8, "lower_mark_eV": -4.1, "upper_mark_eV": -0.7}, "La 4f": {"electrons_per_atom": 0.2, "centre_eV": -0.95, "lower_mark_eV": -2.7, "upper_mark_eV": -0.2}, "P 3p": {"electrons_per_atom": 1.0, "centre_eV": -5.01, "lower_mark_eV": -5.3, "upper_mark_eV": -3.7}, "O 2p": {"electrons_per_atom": 4.8, "centre_eV": -1.83, "lower_mark_eV": -4.9, "upper_mark_eV": -0.3}}, "shares_within_0.3_eV_of_the_valence_band_top_percent": {"O 2p": 89, "La 4f": 4, "La 5d": 3, "the rest": 4}, "shares_within_0.3_eV_of_the_conduction_band_bottom_percent": {"La 5d": 30, "La 4f": 20, "O 2p": 5, "the rest": 44}, "shares_of_the_highest_filled_state_percent": {"O 2p": 93, "La 5d": 2, "La 4f": 1, "the rest": 4}, "shares_of_the_lowest_empty_state_percent": {"La 5d": 28, "La 4f": 16, "O 2p": 3, "the rest": 52}}, "structure": {"cell": {"a": 13.199, "b": 13.64, "c": 12.447, "beta": 108.94}, "sites": [["La", "4g", 0, 0.1826, 0], ["La", "8j", 0.0026, 0.1702, 0.3121], ["La", "8j", 0.1529, 0.33, 0.554], ["La", "8j", 0.1762, 0.3454, 0.2263], ["La", "8j", 0.181, 0.3452, 0.8915], ["P", "4i", 0.1655, 0, 0.2598], ["P", "4i", 0.1688, 0, 0.8813], ["P", "4i", 0.4946, 0, 0.6812], ["O", "4h", 0, 0.2178, 0.5], ["O", "4i", 0.0746, 0, 0.3148], ["O", "4i", 0.1828, 0, 0.7621], ["O", "4i", 0.2726, 0, 0.3602], ["O", "4i", 0.2819, 0, 0.9722], ["O", "4i", 0.384, 0, 0.7015], ["O", "4i", 0.4153, 0, 0.203], ["O", "8j", 0.0005, 0.4065, 0.615], ["O", "8j", 0.0007, 0.2805, 0.1631], ["O", "8j", 0.1088, 0.0932, 0.8952], ["O", "8j", 0.1556, 0.0934, 0.1874], ["O", "8j", 0.164, 0.2458, 0.7234], ["O", "8j", 0.1685, 0.27, 0.0554], ["O", "8j", 0.1719, 0.2516, 0.3871]], "relaxed_in": "r²SCAN", "starting_structure": "a calculated one from the Materials Project"}, "ground_state": {"method": "r²SCAN", "program": "our DFT code", "energy_above_hull_meV_per_atom": 0, "magnetic_order": "none"}, "notes_on_the_results": {"notes": ["The rest of the states lies in shells that aren't named, such as most elements' outer s, or in no orbital, as between the atoms. At the conduction-band bottom it is so large that the named shells are a poor description. Most metals' empty p shells aren't projected on, so their neighbours' counts and shares take in part of that weight.", "The remaining notes are on the crystal's structure and ground state.", "The crystal's relaxation began in space group Cm with 66 atoms in the primitive cell, and ended within 0.03 Å of the higher symmetry of space group C2/m."]}, "run_times": {"this_property": ["Our DFT code, r²SCAN single point with density of states (66 atoms, 3×3×3 k-mesh, 180-point k-mesh for the density of states): 9.0 min on 16 vCPUs (Intel Xeon)."]}}